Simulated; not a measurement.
{"formula": "Sc2W3O12", "space_group": "Pbcn", "property": "vacancy", "of": {"defect": "O vacancy", "site": ["O", "8d", 0.0275, 0.3216, 0.4247], "charge": 0}, "method": {"name": "r²SCAN supercell, relaxed in a fixed cell", "program": "dft", "known_error": "In 25 pure metals the vacancy's energy was 0.3 eV from the measured one on average and up to 1.1 eV off, and O's in twelve oxides 0.8 eV and up to 1.9; no alloy or metallic compound was checked, and of magnetic compounds only two oxides, whose O vacancies were 0.3 and 0.9 eV too high."}, "notes": ["It is in a supercell of 136 atoms that repeats every 13.7 Å.", "In the compound the chemical potential of O is at most its element's, and wherever it is lower, the vacancy costs less by as much.", "Only the neutral defect was calculated, though in a crystal with a gap a charged one may cost less.", "An element's sites are numbered in the order in which the structure lists them.", "The values leave out spin–orbit coupling.", "The remaining notes are on the crystal's structure and ground state.", "In a wide-gap oxide of Ti, V, Nb, Ta, Mo or W, the gap in r²SCAN is typically 0 to 15% below the measured edge of absorption, by our tests."], "structure": {"cell": {"a": 13.365, "b": 9.621, "c": 9.718}, "sites": [["Sc", "8d", 0.119, 0.2493, 0.0342], ["W", "4c", 0, 0.9755, 0.25], ["W", "8d", 0.1444, 0.3959, 0.3809], ["O", "8d", 0.0275, 0.3216, 0.4247], ["O", "8d", 0.0604, 0.1301, 0.8742], ["O", "8d", 0.0904, 0.0828, 0.1689], ["O", "8d", 0.1397, 0.4219, 0.9081], ["O", "8d", 0.1692, 0.3634, 0.2044], ["O", "8d", 0.2392, 0.3212, 0.4853]], "relaxed_in": "r²SCAN", "starting_structure": "a measured one from the Crystallography Open Database"}, "values": {"formation_energy_with_its_atom_put_in_its_element_eV": 5.5, "the_same_with_no_atom_moved_eV": 5.98, "element_as": "O₂ molecules", "change_of_net_moment_muB": 0.0}, "ground_state": {"method": "r²SCAN", "program": "dft", "energy_above_hull_meV_per_atom": 0, "magnetic_order": "none"}, "notes_on_the_results": {"notes": ["Of the sites that DFT relaxed, the cheapest is O1.", "Relaxing moves the nearest atoms: 1 W by 0.09 Å inwards; 1 Sc by 0.16 Å inwards.", "The crystal's gap in r²SCAN is 4.61 eV, and the vacancy leaves 2.0 electrons in it, about 2.5 eV above the valence band.", "A learned potential (PET-OMat) gave DFT its first guesses, and found no other low minimum by pushing the atoms around this vacancy. From the undistorted crystal, DFT reached the same energy. Also relaxed: O3, at the same energy (its largest move is O's 0.37 Å and its highest filled level lies about 2.6 eV above the valence band); O4, 0.03 eV higher (its largest move is O's 0.35 Å and its highest filled level lies about 2.6 eV above the valence band); O2, 0.04 eV higher (its largest move is O's 0.43 Å and its highest filled level lies about 2.7 eV above the valence band); O5, 0.05 eV higher; O6, 0.08 eV higher."]}, "run_times": {"this_property": ["The learned potential PET-OMat, relaxations of a supercell with a vacancy (135 atoms, 6 defect positions): 8.1 min on 16 vCPUs (Intel Xeon).", "r²SCAN relaxation in a fixed cell, 14 runs (4 k-points): from 88 s (135 atoms, 6 steps) to 3.3 min (135 atoms, 8 steps) on 16 vCPUs, summing to 26 min.", "r²SCAN single point, 40 runs: from 20 s (68 atoms, 8 k-points) to 2.9 min (135 atoms, 4 k-points, spin-polarised) on 16 vCPUs, summing to 60 min.", "Together these used 25 vCPU-hours.", "Its runs, timed or not, include those on the perfect crystal, but not any shared ones behind its element's energy."]}}